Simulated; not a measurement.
{"formula": "MgAg3Zn4", "space_group": "Immm", "property": "surface energy and work function", "of": {"face": "(0 0 1)", "terminations": ["AgZn, with 2 Zn at 1.89 Å beneath it as cut", "MgAg, with AgZn at 2.12 Å beneath it as cut"]}, "method": {"name": "r²SCAN on a slab", "program": "dft", "known_error": "In our r²SCAN tests, work functions were 0.2 eV too low on average and up to 0.7 (37 faces of 16 crystals), and five elements' mean surface energies within 21% of measurement; compounds' are untested."}, "notes": ["The surface stress is rough: in our test on one face of a metal, it went from 0.8 to 1.9 N/m with the mesh and the thickness.", "The cut breaks 12.7 Ag–Ag (2.91 Å), 12.7 Ag–Zn (2.89 Å), 12.7 Mg–Ag (2.88 Å) and 12.7 Mg–Zn (2.92 Å) bonds per nm², for the two new faces together.", "The slab's two sides differ, so its energy and stress are their means, and any pair of numbers is in the order of the terminations.", "The slab is bare and stoichiometric. A learned potential (PET-OMat) chose its cut and starting positions, from which r²SCAN relaxed it, with its middle held. A reconstruction may have been missed, and no other thickness was tried."], "values": {"mean_surface_energy_J_per_m2": 0.96, "work_function_eV": [4.13, 3.91], "mean_tensile_surface_stress_averaged_over_directions_N_per_m": 0.9, "outer_atoms_move_out_from_slab_middle_A": [{"Ag": -0.06, "Zn": -0.13}, {"Ag": -0.16, "Mg": 0.17}]}, "structure": {"cell": {"a": 3.931, "b": 4.001, "c": 16.019}, "sites": [["Mg", "2a", 0, 0, 0], ["Ag", "2c", 0.5, 0.5, 0], ["Ag", "4j", 0.5, 0, 0.1316], ["Zn", "4i", 0, 0, 0.2494], ["Zn", "4j", 0.5, 0, 0.3674]], "relaxed_in": "r²SCAN", "starting_structure": "a calculated one from the Alexandria database", "slab": {"atoms": 16, "thickness_A": 16.0, "surface_cell": {"a": 3.93, "b": 4.0, "gamma": 90.0}}}, "ground_state": {"method": "r²SCAN", "program": "dft", "energy_above_hull_meV_per_atom": 35, "magnetic_order": "none"}, "notes_on_the_results": {"notes": ["Another cut of this face gives 1.05 J/m²."]}, "run_times": {"this_property": ["The learned potential PET-OMat, first guess at the structure, which DFT may not use (8 atoms): 9 s on 4 vCPUs (Intel Xeon).", "The learned potential PET-OMat, screening and relaxations of candidate slabs, 3 runs (at most 112 atoms): from 50 s (1 face) to 3.6 min (14 faces) on 16 vCPUs (AMD EPYC), summing to 5.3 min.", "r²SCAN relaxation in a fixed cell, 6 runs (cell with vacuum): from 31 s (16 atoms, 90 k-points, 4 steps) to 89 s (48 atoms, 25 k-points, 4 steps) on 16 vCPUs, summing to 5.5 min.", "r²SCAN single point, 11 runs: from 15 s (16 atoms, 196 k-points, cell with vacuum) to 5.0 min (48 atoms, 49 k-points, cell with vacuum) on 16 vCPUs, summing to 12 min.", "Together these used 6.2 vCPU-hours.", "These runs were for 6 cuts of its faces together."]}}